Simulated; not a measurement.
{"sort": "desorption of a product", "process": "chemical etching, by neutral molecules or atoms in a vacuum, with no ions, light or solvent", "equation": "(*Ge)(*Si)GeCl₂ → the surface without it + GeCl₂(g)", "notation": "A star marks an atom that is bound to the rest of the solid, a dot a dangling bond, and (g) one molecule or atom in the gas.", "surface": "The surface had already been through (*Ge)(*Si)(*SiCl)GeCl + HCl(g) → (*Ge)(*Si)GeCl₂ + *SiHCl. Each earlier step gave the lowest such product that a search found, whatever its barrier.", "series": [{"series": "A surface atom desorbs with its end groups (the atom's end groups: Cl₂; the atom's bonds to the solid: 2; the earlier steps: 1 × HCl; what leaves with it: Cl₂)", "what_changes": "the surface and its site"}], "method": {"slab": "The slab was cut from the bulk crystal, with 7 atomic layers and an H-capped back. The lowest 2 layers and their H are held. For this record DFT relaxed all but the 32 held atoms of the slab's 82 (Ge₂₈Si₂₈H₁₇Cl₉), in a periodic cell of 11.07 by 11.07 Å at 90° (1.22 nm²) that is 27.5 Å high. The cell's sides and the held atoms' places were set beforehand, with our DFT code, another plane-wave PAW code.", "dft": "Plane-wave PAW DFT in VASP 6.6.1, with a cutoff of 500 eV, a 2×2 mesh of k-points shifted from Γ by 0.5 and 0.5 of a step, Gaussian smearing of 0.01 eV and a dipole correction. Each gas is one molecule in a box, at the same cutoff. The PAW datasets are VASP's Cl_h, Ge_GW, Ge_d, H_GW and Si, whose projectors are applied in real space on slabs. Of an element's two, the one with the d shell as valence is for its atoms in the bonds that the search named, those that leave, those bound to N, O or F before the step, and a gas's. Structures were converged on r²SCAN+rVV10's own forces, to 0.03 eV/Å unless a doubt says otherwise, by our optimiser, in which a learned potential only chooses the next point. Each energy is then a single point from a fresh start, with its total moment held at a whole number. Where a closed shell on a slab had orbitals that polarise easily, or a narrow gap, a start with opposed moments was tried too, and a triplet if that won, if the gap was narrow or, in r²SCAN+rVV10, if one atom had filled and empty levels close together. A molecule with a small gap was tried at other total moments. Other methods began from r²SCAN+rVV10's moments, and on a slab kept an open shell's total. The lowest state is given, and that search can miss a lower one. The values in HSE06-D3(BJ), rev-vdW-DF2 and RPBE are such single points on r²SCAN+rVV10's structures, and not those methods' own minima or saddles. RPBE has no dispersion term, so can put a state that dispersion binds, as it does a large adsorbed molecule, far too high. Short launches in RPBE start each run, seed its spins, and print the charges of r²SCAN+rVV10's orbitals, which they then hold still. Their energies and forces, of which VASP can warn, aren't used. HSE06's exact exchange is on VASP's coarser grid (PRECFOCK = Fast), which by an estimate puts about 1% of such cases off by 0.02 to 0.05 eV, or over 10% of a small value.", "search": "Paths were searched with the potential PET-MAD (PET-MAD-S 1.6, learned from r²SCAN without spin), with D3(BJ) added. From 2 choices of reacting atoms it relaxed 102 poses with the bonds half made, tried to climb from 17 of them to saddles, and drove the bonds from 10 other starts, and found 18 paths, repeats included. The choices were of these sorts: directly; with its two neighbours drawn together. 6 of the lowest paths were then tried in DFT. The record gives the lowest, preferring those without side reactions. Each saddle has a negative curvature in DFT, and was followed down on both sides. A lower path, or another reaction altogether, may exist. Beside those counts, a second search from 40 new starts, with another learned potential, offered DFT two further paths. The lowest product was also sought by a second search, from new starts.", "zero_point_terms": "They are harmonic, from the vibrations of 11 atoms at and around the reacting bonds, with all the others held. DFT's are from central differences of 0.03 Å, which soften the turning of an X–H, so that a free H₂'s or HF's reads up to about 200i cm⁻¹. "}, "known_errors": ["On those molecules ωB97M-V (7%) and CCSD(T) (5%) met our marks. These checks, and any counts of repeated searches, are from calculations in our DFT code, another code. The quickest 26 of 28 steps that were searched afresh in both codes had the same sort of outcome, though in one a search found only a part of the path. Their r²SCAN+rVV10 barriers and other energies differed by a mean 0.018 eV (under 2%), and by at most 0.05 eV but for two reaction energies (0.13 and 0.28 eV), whose searches probably found different products. The other 2 weren't compared.", "In a random 44 steps with a whole barrier, a harder search from another seed moved that by a mean 0.04 eV (3%), and lowered no highest saddle by over 0.05 eV, but in two it found only a barrier 0.3 or 0.5 eV (5 or 48%) higher. Of eight with a partial or stray path, it lowered one by 1.05 eV (75% of those barriers' mean). Of 11 with no barrier, it gave a saddle in one. ", "Energies are electronic ones, extrapolated to no smearing, with no zero-point, thermal or entropy terms and no spin–orbit coupling. They hold for this slab and coverage, and the slab's size wasn't varied for this case.", "A surface that earlier steps prepared may not be in its lowest form. "], "doubts": ["The alloy is one random arrangement, with each layer half Ge and every dimer Si–Ge, whereas Ge gathers at a real face.", "Some of these results are doubtful; see the notes after them."], "reacting_bonds": {"mechanism_searched": "The reacting Ge atom and its Cl₂ are drawn away from every atom that holds them.", "site_and_mechanism": "with its two neighbours drawn together", "bonds_to_break": ["Ge54–Si43", "Ge54–Ge46"], "pairs_that_the_search_drew_together": ["Si43–Ge46"]}, "outcome": "Two saddles were found on the path. The step's largest rise is from the surface before the step to the products apart.", "values": [{"quantity": "barrier", "definition": "The energy of saddle 1 less that of the surface before the step. It's the path's largest rise from a minimum to a later saddle.", "eV": {"r²SCAN+rVV10": 1.53, "HSE06-D3(BJ)": 1.65, "rev-vdW-DF2": 1.09, "RPBE": 1.13}, "agreement": "The slab's 3 methods with dispersion span 0.56 eV, or 37% of r²SCAN+rVV10's value.", "zero_point_term_to_add_eV": {"r²SCAN+rVV10": -0.05}}, {"quantity": "reverse barrier", "definition": "The energy of saddle 1 less that of intermediate 1. It's the largest such rise on the way back from the path's end.", "eV": {"r²SCAN+rVV10": 0.89, "HSE06-D3(BJ)": 0.97, "rev-vdW-DF2": 0.71, "RPBE": 0.73}, "agreement": "The slab's 3 methods with dispersion span 0.26 eV, or 29% of r²SCAN+rVV10's value.", "zero_point_term_to_add_eV": {"r²SCAN+rVV10": -0.03}}, {"quantity": "largest rise", "definition": "Each method's own largest rise from one state to a later one, between the reactants and the products, among the states that it calculated. In r²SCAN+rVV10 it's from the surface before the step to the products apart.", "eV": {"r²SCAN+rVV10": 1.92, "HSE06-D3(BJ)": 2.21, "rev-vdW-DF2": 1.31, "RPBE": 1.13}, "agreement": "The slab's 3 methods with dispersion span 0.90 eV, or 47% of r²SCAN+rVV10's value.", "zero_point_term_to_add_eV": {"r²SCAN+rVV10": -0.08}}, {"quantity": "reaction energy", "definition": "The energy of the products apart less that of the surface before the step. It's negative where the step releases energy. The surface after is the lowest of 2 relaxed forms.", "eV": {"r²SCAN+rVV10": 1.92, "HSE06-D3(BJ)": 2.21, "rev-vdW-DF2": 1.31, "RPBE": -0.02}, "agreement": "The slab's 3 methods with dispersion agree on the sign, and span 0.90 eV, or 47% of r²SCAN+rVV10's value.", "zero_point_term_to_add_eV": {"r²SCAN+rVV10": -0.08}}, {"quantity": "reaction energy before anything leaves", "definition": "The energy of the path's end less that of the surface before the step.", "eV": {"r²SCAN+rVV10": 1.31, "HSE06-D3(BJ)": 1.45, "rev-vdW-DF2": 0.74, "RPBE": 0.4}, "agreement": "The slab's 3 methods with dispersion agree on the sign, and span 0.71 eV, or 54% of r²SCAN+rVV10's value. RPBE, without dispersion, has the same sign as r²SCAN+rVV10.", "zero_point_term_to_add_eV": {"r²SCAN+rVV10": -0.06}}, {"quantity": "desorption energy of what leaves", "definition": "The energy of the products apart less that of the path's end. It includes the surface's relaxation afterwards, and no barrier to it was searched for.", "eV": {"r²SCAN+rVV10": 0.61, "HSE06-D3(BJ)": 0.76, "rev-vdW-DF2": 0.57, "RPBE": -0.43}, "agreement": "The slab's 3 methods with dispersion agree on the sign, and span 0.19 eV, or 31% of r²SCAN+rVV10's value. RPBE, without dispersion, has the opposite sign to r²SCAN+rVV10.", "zero_point_term_to_add_eV": {"r²SCAN+rVV10": -0.02}}], "rate_constants": {"about": "log₁₀ of rates in s⁻¹ over one saddle at one site, by harmonic transition-state theory. Each takes its method's energies, and r²SCAN+rVV10's quantum vibrations of the atoms that the zero-point terms cover, with those under 50 cm⁻¹ raised to that. The spread is that of the methods with dispersion. It isn't the whole error, since tunnelling, other paths, anharmonic motion and the other atoms' entropy are left out. None is given where a barrier is too low for the theory, or from a molecule that the method binds by under 3kT. They haven't been checked against measurements, and aren't rates of growth or etching.", "tables": [{"of": "From the surface before the step over saddle 1. The products lie above this saddle, so the whole step can be far slower.", "rates": [{"celsius": 25, "log10_per_second": {"r²SCAN+rVV10": -12.1, "HSE06-D3(BJ)": -14.3, "rev-vdW-DF2": -4.7, "RPBE": -5.5}, "spread_in_decades": 9.6}, {"celsius": 250, "log10_per_second": {"r²SCAN+rVV10": -1.1, "HSE06-D3(BJ)": -2.3, "rev-vdW-DF2": 3.1, "RPBE": 2.7}, "spread_in_decades": 5.4}, {"celsius": 600, "log10_per_second": {"r²SCAN+rVV10": 4.7, "HSE06-D3(BJ)": 4.0, "rev-vdW-DF2": 7.3, "RPBE": 7.0}, "spread_in_decades": 3.3}]}, {"of": "Backwards from intermediate 1 over saddle 1.", "rates": [{"celsius": 25, "log10_per_second": {"r²SCAN+rVV10": -2.1, "HSE06-D3(BJ)": -3.3, "rev-vdW-DF2": 1.1, "RPBE": null}, "spread_in_decades": 4.4}, {"celsius": 250, "log10_per_second": {"r²SCAN+rVV10": 4.3, "HSE06-D3(BJ)": 3.6, "rev-vdW-DF2": 6.1, "RPBE": null}, "spread_in_decades": 2.5}, {"celsius": 600, "log10_per_second": {"r²SCAN+rVV10": 7.8, "HSE06-D3(BJ)": 7.3, "rev-vdW-DF2": 8.8, "RPBE": null}, "spread_in_decades": 1.5}]}]}, "notes": ["A separate search over sites and conformers found no product of this equation alone that lies more than 0.05 eV below this path's."], "states": {"about": "All of these are r²SCAN+rVV10's, unless a key names another method. An atom's number is its place in the cell, and a bonded neighbour is any atom within about 1.3 times the sum of the covalent radii, which at a saddle can be a mere contact. Energies count from the surface before the step, with any arriving gas far away. An imaginary wavenumber is from DFT's curvature along a direction that the optimiser's model gave, so its size is roughly a lower limit. A slab's gap and edges are those of the whole thin slab at its k-points, surface states and underside included, so they aren't the material's own. Those points omit Γ, so they can overstate even the slab's gap, and serve only to compare states. Where a molecule has no bound empty level, its LUMO is a state of its box. The dipole is the whole cell's, and is positive where its positive end is on top. Bader's charges are left out where their basins were doubtful, and on a slab with covalent bonds between like atoms, where their signs can mislead. Hirshfeld's are on another scale, and are usually several times smaller. ", "in_order": [{"state": "the surface before the step", "is": "a minimum", "energy_eV": 0.0, "lengths_Å": {"Ge54–Si43": 2.41, "Ge54–Ge46": 2.45, "Si43–Ge46": 4.0}, "bonded_neighbours_Å": {"Si43": "Si51 2.34, Si35 2.37, Si34 2.40, Ge54 2.41", "Ge46": "Si53 2.37, Ge38 2.45, Ge54 2.45, Ge33 2.46", "Ge54": "Cl81 2.17, Cl78 2.18, Si43 2.41, Ge46 2.45"}, "hirshfeld_charges_e": {"Si43": 0.0, "Ge46": -0.01, "Ge54": 0.2}, "gap_eV": {"r²SCAN+rVV10": 1.52, "HSE06-D3(BJ)": 1.94}, "band_edges_from_the_vacuum_eV": {"r²SCAN+rVV10": {"highest_filled": -6.32, "lowest_empty": -4.79}, "HSE06-D3(BJ)": {"highest_filled": -6.61, "lowest_empty": -4.67}}, "dipole_e_Å": -0.91}, {"state": "the path's start", "is": "a minimum", "energy_eV": 0.0, "lengths_Å": {"Ge54–Si43": 2.41, "Ge54–Ge46": 2.45, "Si43–Ge46": 4.0}}, {"state": "saddle 1", "is": "a saddle", "energy_eV": 1.53, "lengths_Å": {"Ge54–Si43": 3.09, "Ge54–Ge46": 2.75, "Si43–Ge46": 3.63}, "bonded_neighbours_Å": {"Si43": "Si35 2.38, Si34 2.39, Si51 2.41", "Ge46": "Si53 2.44, Ge33 2.44, Ge38 2.45, Ge54 2.75", "Ge54": "Cl81 2.18, Cl78 2.26, Ge46 2.75"}, "hirshfeld_charges_e": {"Si43": -0.02, "Ge46": 0.04, "Ge54": 0.21}, "gap_eV": {"r²SCAN+rVV10": 0.62, "HSE06-D3(BJ)": 0.91}, "dipole_e_Å": -0.91}, {"state": "intermediate 1", "is": "a minimum", "energy_eV": 0.63, "lengths_Å": {"Ge54–Si43": 4.43, "Ge54–Ge46": 2.59, "Si43–Ge46": 4.09}, "bonded_neighbours_Å": {"Si43": "Cl78 2.15, Si51 2.35, Si34 2.36, Si35 2.41", "Ge46": "Si53 2.37, Ge38 2.45, Ge33 2.46, Ge54 2.59", "Ge54": "Cl81 2.20, Cl78 2.61, Ge46 2.59"}, "hirshfeld_charges_e": {"Si43": 0.1, "Ge46": -0.08, "Ge54": 0.21}, "gap_eV": {"r²SCAN+rVV10": 1.38, "HSE06-D3(BJ)": 1.78}, "dipole_e_Å": -0.85, "other_bonds_since_the_reactants": "Si43–Cl78 formed"}, {"state": "saddle 2", "is": "a saddle", "energy_eV": 1.44, "lengths_Å": {"Ge54–Si43": 4.38, "Ge54–Ge46": 3.37, "Si43–Ge46": 3.21}, "bonded_neighbours_Å": {"Si43": "Si34 2.39, Si35 2.39, Si51 2.45", "Ge46": "Ge38 2.46, Ge33 2.47, Si53 2.50", "Ge54": "Cl81 2.18, Cl78 2.31, Cl73 2.65"}, "hirshfeld_charges_e": {"Si43": 0.06, "Ge46": -0.02, "Ge54": 0.25}, "gap_eV": {"r²SCAN+rVV10": 0.75, "HSE06-D3(BJ)": 1.08}, "dipole_e_Å": -0.93, "other_bonds_since_the_reactants": "Ge54–Cl73 formed"}, {"state": "the path's end", "is": "a minimum", "energy_eV": 1.31, "lengths_Å": {"Ge54–Si43": 4.83, "Ge54–Ge46": 3.61, "Si43–Ge46": 3.09}, "bonded_neighbours_Å": {"Si43": "Si35 2.37, Si34 2.39, Si51 2.45", "Ge46": "Ge38 2.46, Ge33 2.47, Si53 2.52", "Ge54": "Cl81 2.19, Cl78 2.24"}, "hirshfeld_charges_e": {"Si43": 0.04, "Ge46": 0.02, "Ge54": 0.22}, "gap_eV": {"r²SCAN+rVV10": 0.7, "HSE06-D3(BJ)": 1.05}, "dipole_e_Å": -1.1}, {"state": "the surface after the step", "is": "a minimum", "lengths_Å": {"Si43–Ge46": 3.12}, "bonded_neighbours_Å": {"Si43": "Si35 2.37, Si34 2.38, Si51 2.44", "Ge46": "Ge38 2.45, Ge33 2.47, Si53 2.51"}, "hirshfeld_charges_e": {"Si43": 0.03, "Ge46": 0.02}, "gap_eV": {"r²SCAN+rVV10": 0.69, "HSE06-D3(BJ)": 1.03}, "band_edges_from_the_vacuum_eV": {"r²SCAN+rVV10": {"highest_filled": -6.31, "lowest_empty": -5.62}, "HSE06-D3(BJ)": {"highest_filled": -6.59, "lowest_empty": -5.56}}, "dipole_e_Å": -0.83}, {"state": "the leaving gas", "is": "a molecule of GeCl₂", "bonded_neighbours_Å": {"Ge54": "Cl78 2.18, Cl81 2.18"}, "hirshfeld_charges_e": {"Ge54": 0.36}, "homo_lumo_gap_eV": {"r²SCAN+rVV10": 3.6, "HSE06-D3(BJ)": 4.35}}]}, "structures": {"about": "Positions in Å of the reacting groups and the atoms that hold them, with the vacuum along +z. The minima and saddles are r²SCAN+rVV10's. The slab is periodic in its plane, so two bonded atoms may be printed a cell apart.", "the path's start": "Ge33 2.74 5.48 12.63; Si34 5.54 8.28 12.67; Si35 2.73 11.06 12.41; Ge38 0.01 8.35 12.42; Si43 4.10 9.79 13.86; Ge46 1.29 6.94 13.96; Si51 5.01 11.52 15.15; Si53 -0.53 6.03 15.18; Ge54 2.76 8.38 15.29; Cl73 6.11 5.06 17.25; Cl78 4.37 7.12 16.05; Cl81 2.07 8.93 17.27", "saddle 1": "Ge33 2.77 5.47 12.53; Si34 5.51 8.32 12.70; Si35 2.75 11.00 12.43; Ge38 0.04 8.39 12.40; Si43 3.93 9.61 13.96; Ge46 1.41 6.99 13.87; Si51 4.87 11.47 15.16; Si53 -0.45 6.08 15.16; Ge54 3.13 7.41 15.97; Cl73 5.51 5.11 17.13; Cl78 5.22 8.19 16.30; Cl81 2.10 8.55 17.52", "saddle 2": "Ge33 2.70 5.54 12.59; Si34 5.51 8.28 12.66; Si35 2.73 10.97 12.44; Ge38 0.05 8.34 12.40; Si43 3.92 9.53 13.94; Ge46 1.63 7.29 13.97; Si51 4.89 11.42 15.14; Si53 -0.33 6.21 15.09; Ge54 3.19 6.27 16.77; Cl73 5.65 5.33 17.09; Cl78 4.27 8.29 16.51; Cl81 2.92 6.42 18.93", "the path's end": "Ge33 2.73 5.52 12.61; Si34 5.50 8.29 12.62; Si35 2.72 10.98 12.40; Ge38 0.06 8.36 12.39; Si43 3.84 9.47 13.85; Ge46 1.65 7.29 13.94; Si51 4.84 11.30 15.14; Si53 -0.33 6.25 15.11; Ge54 2.85 6.03 17.10; Cl73 5.71 5.76 17.03; Cl78 2.90 8.26 17.31; Cl81 2.87 5.52 19.23"}, "notes_on_the_results": {"doubts": ["The layer is crowded, with a Cl of the reacting atom 2.95 Å from another atom's, and the energies include that strain or its relief."]}, "run_times": ["search for the lowest product with the learned potential PET-MAD and D3(BJ), 2 runs (82 atoms): 95 to 179 s each on 16 vCPUs (AMD EPYC, Intel Xeon).", "r²SCAN+rVV10 relaxation in VASP, with the learned potential PET-MAD choosing the steps (80 atoms): 689 s on 16 vCPUs (AMD EPYC).", "r²SCAN+rVV10 single point in VASP, after a rough start in RPBE, 13 runs (79 to 82 atoms): 326 to 10,095 s each on 32 vCPUs (AMD EPYC, Intel Xeon).", "r²SCAN+rVV10 relaxation of a molecule in VASP, with the learned potential PET-MAD choosing the steps, 2 runs (2 to 3 atoms): 57 to 136 s each on 8 vCPUs (AMD EPYC).", "r²SCAN+rVV10 single point of a molecule in VASP, after a rough start in RPBE, 2 runs (2 to 3 atoms): 91 to 202 s each on 8 vCPUs (AMD EPYC).", "r²SCAN+rVV10 relaxation in VASP, with the learned potential PET-MAD choosing the steps, 6 runs (79 to 82 atoms): 409 to 970 s each on 32 vCPUs (AMD EPYC).", "relaxations with the learned potential PET-MAD and D3(BJ) (82 atoms): 192 s on 8 vCPUs (AMD EPYC).", "search for the step's paths with the learned potential PET-MAD and D3(BJ) (82 atoms): 1,767 s on 16 vCPUs (AMD EPYC).", "starts for a second search with the learned potential PET-MAD and D3(BJ) (82 atoms): 223 s on 8 vCPUs (Intel Xeon).", "searches for saddles and their ends with a learned potential, and not DFT (82 atoms): 38 s on one shared H100.", "single points on a second search's paths with the learned potential PET-MAD and D3(BJ) (82 atoms): 66 s on 4 vCPUs (AMD EPYC).", "r²SCAN+rVV10 search for saddles and their ends in VASP, with the learned potential PET-MAD choosing the steps (82 atoms): 59,746 s on 32 vCPUs (AMD EPYC).", "first guesses at the step's saddles with the learned potential PET-MAD and D3(BJ) (82 atoms): 185 s on 16 vCPUs (Intel Xeon).", "relaxations with a learned potential, and not DFT (79 atoms): 6 s on one shared H100.", "checks of the proposed structures with the learned potential PET-MAD and D3(BJ) (82 atoms): 24 s on 8 vCPUs (Intel Xeon).", "rev-vdW-DF2 single point of a molecule in VASP, after a rough start in RPBE (3 atoms): 134 s on 8 vCPUs (Intel Xeon).", "RPBE single point of a molecule in VASP, after a rough start in RPBE (3 atoms): 57 s on 8 vCPUs (Intel Xeon).", "HSE06-D3(BJ) single point of a molecule in VASP, after a rough start in RPBE (3 atoms): 31 s on 8 vCPUs (Intel Xeon).", "rev-vdW-DF2 single point in VASP, after a rough start in RPBE, 6 runs (79 to 82 atoms): 306 to 1,293 s each on 16 vCPUs (AMD EPYC, Intel Xeon).", "RPBE single point in VASP, after a rough start in RPBE, 6 runs (79 to 82 atoms): 185 to 751 s each on 16 vCPUs (AMD EPYC, Intel Xeon).", "HSE06-D3(BJ) single point in VASP, after a rough start in RPBE, 6 runs (79 to 82 atoms): 664 to 6,145 s each on 32 vCPUs (AMD EPYC, Intel Xeon).", "r²SCAN+rVV10 force constants by finite differences in VASP, 6 runs (79 to 82 atoms): 4,498 to 13,199 s each on 32 vCPUs (AMD EPYC, Intel Xeon).", "r²SCAN+rVV10 force constants by finite differences in VASP (3 atoms): 682 s on 8 vCPUs (Intel Xeon)."]}